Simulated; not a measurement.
{"formula": "BaCuGaGe2", "space_group": "I-4m2", "property": "electric field gradients and quadrupole couplings", "method": {"name": "r²SCAN", "program": "dft", "known_error": "In our tests on 74 crystals, 83 quadrupole couplings of various elements lay typically 10% from the measured ones, and within 25% four times in five, though small ones can be far off."}, "notes": ["The gradients are for atoms at rest. Vzz is the tensor's principal value of largest size. A coupling is the size of eQVzz/h, for the isotope's tabulated quadrupole moment Q (Stone, IAEA, INDC(NDS)-0833, 2021)."], "caution": "Some of these results are doubtful; see the notes after them.", "structure": {"cell": {"a": 4.503, "c": 10.422}, "sites": [["Ba", "2a", 0, 0, 0], ["Cu", "2c", 0, 0.5, 0.25], ["Ga", "2d", 0, 0.5, 0.75], ["Ge", "4e", 0, 0, 0.3748]], "relaxed_in": "r²SCAN", "starting_structure": "a calculated one from the Alexandria database"}, "values": {"sites": {"Ba": {"Vzz_1e21_V_per_m2": 3.76, "asymmetry": 0.0, "isotope": "137Ba", "quadrupole_coupling_size_MHz": 21.4, "highest_NQR_line_MHz": 10.7}, "Cu": {"Vzz_1e21_V_per_m2": -1.68, "asymmetry": 0.0, "Vzz_axis": "along c", "isotope": "63Cu", "quadrupole_coupling_size_MHz": 8.92, "highest_NQR_line_MHz": 4.46}, "Ga": {"Vzz_1e21_V_per_m2": -4.68, "asymmetry": 0.0, "isotope": "69Ga", "quadrupole_coupling_size_MHz": 19.4, "highest_NQR_line_MHz": 9.69}, "Ge": {"Vzz_1e21_V_per_m2": -9.79, "asymmetry": 0.49, "isotope": "73Ge", "quadrupole_coupling_size_MHz": 46.4, "highest_NQR_line_MHz": 7.58}}}, "ground_state": {"method": "r²SCAN", "program": "dft", "energy_above_hull_meV_per_atom": 65, "magnetic_order": "none"}, "notes_on_the_results": {"notes": ["By Löwdin's projections, Cu's d orbitals hold 9.74 electrons, and dxy + dx²−y² − (dxz + dyz)/2 − dz² is 0.00, with z along the axis of Vzz. These counts move charge from anions to cations, so they compare only between sites with like neighbours, and to about 0.03 electron. A positive imbalance makes Vzz more positive, but uneven p orbitals, which aren't counted, often outweigh it.", "At Ba, Ga and Ge, a coarser mesh of k-points may change the gradient by up to a quarter, or by 0.04 × 10²¹ V/m² where it is small."]}, "run_times": {"this_property": ["r²SCAN single point with electric field gradients, 2 runs (5 atoms): 32 s (1,728 k-points) and 56 s (3,888 k-points) on 4 vCPUs (AMD EPYC).", "r²SCAN single point (5 atoms, 864 k-points): 27 s on 4 vCPUs (AMD EPYC).", "Together these used 7.7 vCPU-minutes."]}}